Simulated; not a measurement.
{"film": "amorphous TiSi₂O₆", "gas": "CO₂", "method": "Plane-wave PAW DFT in VASP 6.6.1, at Γ, in fixed periodic cells with one neutral molecule or atom of the gas. The learned potential PET-MAD-S 1.6, with D3, proposed the sites and paths, and chose the optimiser's steps. Any structure here was then relaxed on r²SCAN+rVV10's own forces, with a cutoff of 400 eV and VASP's standard PAW datasets for most non-metals. Those settings also gave the vibrations, and leave multiple bonds such as N₂'s about 1% too long. Energies are single points at those structures, with more accurate datasets and a cutoff of 600 eV, in r²SCAN+rVV10, rev-vdW-DF2, PBE0-D3(BJ) and r²SCAN. The last lacks long-range dispersion, and any of them may prefer another site or path than the first's. Spin is assumed to be absent. Energies have no zero-point or thermal term, unless they say so.", "cells": "The film is modelled by 5 periodic cells, with no surface, which were chosen from 8 for a low energy and a wide gap. They were quenched from the melt, with springs to keep hot anions from pairing: 3 by the learned potential NEP89, under 1 GPa, at a median of about 10 K/ps and 2 by the learned potential PET-MAD-S 1.6 at a median of about 300 K/ps. The learned potential PET-MAD-S 1.6 then annealed each briefly and kept whichever of 210 or more local disturbances lowered it, and r²SCAN+rVV10 relaxed it to zero stress. This case tried 5 of them, with their atoms relaxed again in VASP.", "check_against_measurements": "This case has no verdict of its own. r²SCAN+rVV10's medians, with zero-point energy, were compared with measurements by marks that were set beforehand. Plain, melt-quenched amorphous SiO₂ passes, against silica glass. For He, Ne, H₂, O₂, Ar and N₂ the barriers to diffusion are off by 0.11 eV (14%) on average, and the permeabilities, at 200 to 1,000 °C, by a factor of 5. With Kr too, the permeabilities' activation energies are off by 0.16 eV (19%). Ar's barriers are too high, and O₂'s and N₂'s too low. SiO₂ of ordinary density that was built by bond switching is too open: its permeabilities are about 30 times too high, and their activation energies just miss their mark of 25%. A looser set of four barriers to diffusion, whose real films may differ from these cells, is off by 44%, and misses its mark of 35%. He's in amorphous ZrSiO₄ is within 1%, and water's is too low by under 10% in SiO₂ and by about a quarter in porous SiCOH, but H₂'s in hydrogenated carbon is six times too high. Against membranes that probably have pores or defects, with no mark, the activation energies of He and H₂ in SiC:H are six to eight times too high, and in the most methylated SiCOH, He's is about 20% too high and CO₂'s a third of the measured one. So a deposited film may pass a gas far more easily than these cells do.", "known_errors": "These are of the barrier to permeation in r²SCAN+rVV10, with percentages of the values' mean size. A case's cells scatter by 0.42 eV (37%) on average, as a standard deviation, so a median of five is itself rough. In cells of 22 films, nearly all of light elements, eight k-points or single points in a second code (our DFT code) each moved it by under 0.01 eV (under 1%) on average. Relaxing at the final settings moved it by 0.02 eV (1%), mostly through one cell that fell by a fifth. In the learned potential, eight copies of the cell with one molecule lowered it by 0.04 eV (3%) on average, and by up to 0.12 eV, in the 20 that converged. A harder search from another seed gave the same value, to 0.03 eV, in 24 of 28 cells, a lower one in two, a higher one in one, and no path in one. ", "film_alone": {"atoms_in_a_cell": {"O": 72, "Si": 24, "Ti": 12}, "density_g_per_cm3": 2.49, "median_gap_at_Γ_eV": {"r²SCAN+rVV10": 3.71, "rev-vdW-DF2": 3.31, "PBE0-D3(BJ)": 5.78, "r²SCAN": 3.71}}, "definitions": "A cell's path is the lowest that was found on which the gas can go on without end, in any one direction, through the periodic film. A window is a narrow place between two voids, and a top is a maximum of the energy along a path. The barrier to permeation is the highest top's energy minus the free gas's, and is negative where the whole path lies below that. The barrier to diffusion is that top's energy minus the cell's lowest site's, for a gas that has come to equilibrium among the sites. The gas has to stay whole, with no new covalent bond, though it may bind to a metal's ion, and H₂O, NH₃, HF and H₂ to any cation. Nothing here includes pinholes, cracks, grain boundaries, pores wider than a cell or transport after a reaction, any of which can carry far more in a real film. The potential searched the windows, dropping any hop in which the gas reacts, and it alone shows that a path joins up. DFT converged those of its tops that could be the highest, and their rivals, and then relaxed to both sides of the highest. A ring is a loop of the film's bonds at that top. The gas is followed in straight lines from the top to the minima on both sides, and may cross the smallest ring well before or after the top, which counts only if that ring is still whole. A larger ring is also named if one was found around the gas at the top. A top's lowest vibration is taken for the one along the path, and is left out. The gas's vibrations are harmonic, with the film held. One whose force constant is negative or under 0.05 eV/Å² is listed as soft, and is raised to that wherever it's used. The film's strain energy is that of its atoms as they stand, with the gas taken away, minus the relaxed film's. Two of the film's atoms count as bonded up to 0.33 Å beyond their covalent radii's sum, but not a metal to a metal, Si or Ge, nor two cations that only share an edge. A bond is listed as broken or made only if their distance also changes by more than 0.5 Å.", "cells_with_a_value": 5, "doubts": ["Some of these results are doubtful; see the notes after them."], "median_barrier_to_permeation_eV": {"r²SCAN+rVV10": 0.81, "rev-vdW-DF2": 1.1, "PBE0-D3(BJ)": 1.03, "r²SCAN": 1.19}, "methods_with_dispersion_agree_on_that": {"on_the_sign": true, "spread_eV": 0.29, "as_a_percent_of_r²SCAN+rVV10's": 36}, "median_barrier_to_diffusion_eV": {"r²SCAN+rVV10": 1.42, "rev-vdW-DF2": 1.52, "PBE0-D3(BJ)": 1.5, "r²SCAN": 1.46}, "r²SCAN+rVV10's_medians_with_the_gas's_zero-point_energy_eV": {"permeation": 0.86, "diffusion": 1.45}, "rough_permeability": {"about": "By transition-state theory at each cell's highest top alone: (kT/h) × (q_top/q_gas) × exp(−E/kT) × L²/(3V) ÷ RT. E is the barrier to permeation with no zero-point energy, L the path's repeat and V the cell's volume. q_top is the partition function of the gas's vibrations there, less the lowest, and q_gas the free ideal gas's in a unit volume, both from the bottoms of their wells. Every method takes r²SCAN+rVV10's vibrations. For a dilute gas, the flux through a film is this times the difference in pressure, divided by the thickness. It leaves out other paths and tops, tunnelling, the film's own motion and any change in the film on heating. It's therefore uncertain by a power of ten at best, and by many where the barrier is high, the film is cold or the cells differ. At 25 °C the median cell's lowest site would be half full at about 1e3 Pa, above which the gas isn't dilute and this may not hold.", "median_log10_of_mol_per_m_s_Pa": {"25 °C": {"r²SCAN+rVV10": -30.7, "rev-vdW-DF2": -35.8, "PBE0-D3(BJ)": -34.5, "r²SCAN": -37.3}, "200 °C": {"r²SCAN+rVV10": -25.4, "rev-vdW-DF2": -28.5, "PBE0-D3(BJ)": -27.8, "r²SCAN": -29.5}, "400 °C": {"r²SCAN+rVV10": -22.6, "rev-vdW-DF2": -24.8, "PBE0-D3(BJ)": -24.3, "r²SCAN": -25.5}, "900 °C": {"r²SCAN+rVV10": -19.6, "rev-vdW-DF2": -20.9, "PBE0-D3(BJ)": -20.6, "r²SCAN": -21.3}}, "r²SCAN+rVV10's_in_each_cell": {"25 °C": [-33.4, -28.5, -35.3, -29.4, -30.7], "200 °C": [-27.1, -23.9, -28.1, -24.5, -25.4], "400 °C": [-23.8, -21.5, -24.3, -21.9, -22.6], "900 °C": [-20.4, -18.9, -20.5, -19.2, -19.6]}}, "by_cell": {"cell 1": {"search": "The potential tried 74 windows and relaxed 66 hops among 43 sites, in 41,161 force calls. The path repeats after 11.8 Å. DFT was run at 1 of its 5 tops, and at 12 of rival paths.", "highest_top": {"energy_above_the_free_gas_eV": {"r²SCAN+rVV10": 0.96, "rev-vdW-DF2": 1.24, "PBE0-D3(BJ)": 1.13, "r²SCAN": 1.34}, "r²SCAN+rVV10": {"it_is": "a converged saddle", "zero-point_energy_above_the_free_gas's_eV": 0.05, "gas's_wavenumbers_per_cm": [200, 220, 250, 270, 580, 630, 1340, 2400], "gas's_bonds_Å": [1.168, 1.169], "nearest_contacts_Å": "C···O 2.42, C···O 2.44, C···O 2.61, O···O 2.69, C···O 2.71, O···Si 2.72", "gas's_Bader_charge": -0.06, "from_its_centre_to_the_untouched_film's_nearest_atom_Å": 1.98, "film's_largest_move_Å": "O 0.78", "film's_strain_energy_eV": 0.51, "film's_bonds_changed": "none", "gas's_atoms_from_its_centre_Å": "C 0.00 0.00 0.00; O -0.66 -0.37 0.89; O 0.66 0.37 -0.89", "film's_atoms_within_4_Å_of_that_centre": "O -1.72 -0.57 -1.60; O 0.64 2.04 1.18; O -1.60 2.05 -0.18; O 2.43 0.02 1.20; Ti -2.66 0.74 -0.80; O 1.21 -2.32 1.48; Si 2.45 -1.57 0.82; O 2.29 -1.86 -0.75; Si 2.10 1.55 1.65; Si -0.59 2.98 0.66; O 0.48 -1.70 -2.72; Si -1.13 -1.42 -2.83; Si 2.04 -1.51 -2.29; O -1.32 -2.95 1.67; O -3.70 0.00 0.47; O 2.71 -0.07 -2.57; Si 0.07 -2.85 2.47"}}, "barrier_to_diffusion_eV": {"r²SCAN+rVV10": 1.43, "rev-vdW-DF2": 1.57, "PBE0-D3(BJ)": 1.52, "r²SCAN": 1.46}, "the_step_across_that_top_in_r²SCAN+rVV10": {"gas's_move_Å": 3.8, "film's_largest_move_Å": 0.7, "smallest_ring_found_that_the_gas_passes_through": "TiSi₇O₈", "top_above_the_minima_on_its_two_sides,_at_the_relaxations'_settings_eV": [0.02, 1.14]}}, "cell 2": {"search": "The potential tried 71 windows and relaxed 43 hops among 33 sites, in 35,594 force calls. The path repeats after 11.8 Å. DFT was run at 1 of its 8 tops, and at 0 of rival paths.", "highest_top": {"energy_above_the_free_gas_eV": {"r²SCAN+rVV10": 0.69, "rev-vdW-DF2": 0.82, "PBE0-D3(BJ)": 1.02, "r²SCAN": 1.07}, "r²SCAN+rVV10": {"it_is": "a converged saddle", "zero-point_energy_above_the_free_gas's_eV": 0.04, "gas's_wavenumbers_per_cm": [140, 170, 210, 270, 610, 620, 1340, 2390], "gas's_bonds_Å": [1.166, 1.173], "nearest_contacts_Å": "C···O 2.51, O···O 2.57, C···O 2.66, O···O 2.71, O···O 2.78, O···O 2.87", "gas's_Bader_charge": -0.05, "from_its_centre_to_the_untouched_film's_nearest_atom_Å": 2.3, "film's_largest_move_Å": "O 0.84", "film's_strain_energy_eV": 0.46, "film's_bonds_changed": {"made": {"Ti–O": 2}}, "gas's_atoms_from_its_centre_Å": "C 0.03 -0.01 0.00; O 0.38 0.54 -0.96; O -0.40 -0.54 0.96", "film's_atoms_within_4_Å_of_that_centre": "O 2.36 0.14 0.91; O 1.67 -2.07 -0.38; O -2.60 -0.52 -0.61; O 0.43 1.49 2.30; O -0.80 -2.64 -0.81; O -1.37 2.52 0.40; Si -1.95 -1.74 -1.51; Ti -2.66 1.34 -0.47; Si 2.61 -1.46 0.78; Si 2.01 1.17 2.12; O -1.30 -0.94 -2.77; O -1.96 1.67 -2.19; Ti -1.34 1.85 2.52; Si 0.70 -3.26 -0.90; O -3.05 1.24 1.69; O 2.33 -2.11 2.26"}}, "barrier_to_diffusion_eV": {"r²SCAN+rVV10": 1.23, "rev-vdW-DF2": 1.24, "PBE0-D3(BJ)": 1.5, "r²SCAN": 1.31}, "the_step_across_that_top_in_r²SCAN+rVV10": {"gas's_move_Å": 6.5, "film's_largest_move_Å": 0.5, "smallest_ring_found_that_the_gas_passes_through": "Ti₂Si₄O₆", "top_above_the_minima_on_its_two_sides,_at_the_relaxations'_settings_eV": [1.08, 1.2]}}, "cell 3": {"search": "The potential tried 72 windows and relaxed 71 hops among 47 sites, in 48,721 force calls. The path repeats after 16.3 Å. DFT was run at 4 of its 10 tops, and at 2 of rival paths.", "highest_top": {"energy_above_the_free_gas_eV": {"r²SCAN+rVV10": 1.1, "rev-vdW-DF2": 1.35, "PBE0-D3(BJ)": 1.26, "r²SCAN": 1.51}, "r²SCAN+rVV10": {"it_is": "a converged saddle", "zero-point_energy_above_the_free_gas's_eV": 0.05, "gas's_wavenumbers_per_cm": [110, 210, 240, 310, 610, 620, 1370, 2440], "gas's_bonds_Å": [1.163, 1.166], "nearest_contacts_Å": "O···O 2.50, O···O 2.51, O···O 2.53, O···O 2.57, C···O 2.63, O···O 2.66", "gas's_Bader_charge": -0.04, "from_its_centre_to_the_untouched_film's_nearest_atom_Å": 2.22, "film's_largest_move_Å": "Ti 0.77", "film's_strain_energy_eV": 0.58, "film's_bonds_changed": {"broken": {"Ti–O": 1}, "made": {"Ti–O": 2}}, "gas's_atoms_from_its_centre_Å": "C 0.01 0.00 0.00; O -0.13 0.98 -0.61; O 0.12 -0.99 0.61", "film's_atoms_within_4_Å_of_that_centre": "O -1.86 -1.46 -1.13; O -1.18 0.30 2.41; O 0.92 -2.10 -1.51; O -2.64 1.06 0.26; Si -0.69 -2.53 -1.46; Si -2.23 1.37 1.80; O 2.83 -1.23 0.80; Ti -3.10 -0.08 -1.09; O 1.21 -1.08 2.87; O 1.79 0.58 -2.71; O 1.59 2.72 -1.15; Si 0.09 -0.04 3.39; O 2.64 1.90 1.24; Ti 2.49 -2.37 -0.58; O -1.46 2.81 1.85; O -2.48 0.66 -2.66; Si 1.52 2.17 -2.65; O -0.75 -3.72 -0.34; Si 2.75 -1.20 2.43; Si 2.52 3.07 0.10"}}, "barrier_to_diffusion_eV": {"r²SCAN+rVV10": 1.48, "rev-vdW-DF2": 1.52, "PBE0-D3(BJ)": 1.44, "r²SCAN": 1.5}, "the_step_across_that_top_in_r²SCAN+rVV10": {"gas's_move_Å": 4.7, "film's_largest_move_Å": 0.6, "smallest_ring_found_that_the_gas_passes_through": "Ti₂Si₄O₆", "larger_ring_found_around_the_gas_at_the_top": "Ti₃Si₅O₈", "top_above_the_minima_on_its_two_sides,_at_the_relaxations'_settings_eV": [1.52, 0.53]}}, "cell 4": {"search": "The potential tried 71 windows and relaxed 22 hops among 25 sites, in 19,062 force calls. The path repeats after 11.8 Å. DFT was run at 3 of its 7 tops, and at 0 of rival paths.", "highest_top": {"energy_above_the_free_gas_eV": {"r²SCAN+rVV10": 0.74, "rev-vdW-DF2": 1.0, "PBE0-D3(BJ)": 0.94, "r²SCAN": 1.13}, "r²SCAN+rVV10": {"it_is": "a converged saddle", "zero-point_energy_above_the_free_gas's_eV": 0.04, "gas's_wavenumbers_per_cm": [140, 160, 240, 290, 600, 620, 1350, 2410], "gas's_bonds_Å": [1.166, 1.17], "nearest_contacts_Å": "O···O 2.58, C···O 2.58, O···O 2.60, O···O 2.64, O···O 2.64, O···Si 2.86", "gas's_Bader_charge": -0.05, "from_its_centre_to_the_untouched_film's_nearest_atom_Å": 2.28, "film's_largest_move_Å": "O 0.47", "film's_strain_energy_eV": 0.44, "film's_bonds_changed": "none", "gas's_atoms_from_its_centre_Å": "C 0.01 0.00 0.00; O 0.60 -0.61 0.79; O -0.61 0.61 -0.79", "film's_atoms_within_4_Å_of_that_centre": "O 1.66 1.89 0.63; O -1.78 -0.75 1.75; O 0.64 -2.30 -1.19; O -1.90 -2.04 -0.60; O 2.91 -0.52 -0.49; O 0.15 0.70 3.03; Si -2.72 -1.39 0.60; Ti 0.73 2.18 2.13; Ti 2.15 -1.46 -1.80; Si -0.87 -2.54 -1.72; O 1.26 -0.33 -2.92; Si -1.02 -0.40 3.13; O -0.83 2.90 1.58; Ti 3.26 1.23 0.11; O -3.61 -0.21 -0.03; O -1.02 -1.71 -3.12; Si -0.07 -0.58 -3.83"}}, "barrier_to_diffusion_eV": {"r²SCAN+rVV10": 1.26, "rev-vdW-DF2": 1.45, "PBE0-D3(BJ)": 1.41, "r²SCAN": 1.33}, "the_step_across_that_top_in_r²SCAN+rVV10": {"gas's_move_Å": 2.6, "film's_largest_move_Å": 0.4, "smallest_ring_found_that_the_gas_passes_through": "Ti₃Si₃O₆", "top_above_the_minima_on_its_two_sides,_at_the_relaxations'_settings_eV": [0.48, 0.12]}}, "cell 5": {"search": "The potential tried 72 windows and relaxed 34 hops among 26 sites, in 25,735 force calls. The path repeats after 11.8 Å. DFT was run at 1 of its 6 tops, and at 0 of rival paths.", "highest_top": {"energy_above_the_free_gas_eV": {"r²SCAN+rVV10": 0.81, "rev-vdW-DF2": 1.1, "PBE0-D3(BJ)": 1.03, "r²SCAN": 1.19}, "r²SCAN+rVV10": {"it_is": "a converged saddle", "zero-point_energy_above_the_free_gas's_eV": 0.05, "gas's_wavenumbers_per_cm": [180, 200, 230, 260, 620, 630, 1350, 2410], "gas's_bonds_Å": [1.165, 1.171], "nearest_contacts_Å": "C···O 2.56, O···O 2.58, C···O 2.59, O···O 2.67, O···O 2.74, C···O 2.77", "gas's_Bader_charge": -0.05, "from_its_centre_to_the_untouched_film's_nearest_atom_Å": 1.74, "film's_largest_move_Å": "O 1.04", "film's_strain_energy_eV": 0.42, "film's_bonds_changed": "none", "gas's_atoms_from_its_centre_Å": "C -0.01 -0.01 0.00; O 1.05 -0.36 0.36; O -1.05 0.37 -0.36", "film's_atoms_within_4_Å_of_that_centre": "O -0.07 1.69 1.91; O -1.42 -0.53 2.11; O 0.47 2.55 -0.64; O -0.61 -2.64 0.61; O -1.40 -1.79 -1.72; O 1.83 0.84 -2.18; Si 0.70 2.73 0.96; Si 0.76 2.05 -2.16; Si -0.49 -2.88 -0.97; Si -1.15 0.89 2.80; Si -1.20 -2.15 2.04; O 1.07 -2.74 -1.37; O -0.65 1.55 -2.79; O 2.31 2.55 1.18; O 3.23 -1.17 -1.30; Si -3.01 -1.55 -1.57; Si 2.65 -2.66 -1.10; O 0.00 -2.47 3.08; O -3.47 0.01 -1.89; Si 3.22 0.04 -2.33"}}, "barrier_to_diffusion_eV": {"r²SCAN+rVV10": 1.42, "rev-vdW-DF2": 1.59, "PBE0-D3(BJ)": 1.56, "r²SCAN": 1.5}, "the_step_across_that_top_in_r²SCAN+rVV10": {"gas's_move_Å": 4.2, "film's_largest_move_Å": 1.0, "smallest_ring_found_that_the_gas_passes_through": "Si₇O₇", "top_above_the_minima_on_its_two_sides,_at_the_relaxations'_settings_eV": [1.27, 0.31]}}}, "notes_on_the_results": {"doubts": ["The gas broke up or bonded to the film in 43 of the learned potential's 1040 relaxations to a site. Those runs are left out. Many starts force it into tight places, so that share isn't a likelihood. Such a reaction could hold it more tightly, or carry it through in another form. A path also has to go round any hop in which it reacts, which can make the barrier far higher.", "At cell 3's highest top, the film has settled 0.09 eV below its first form, even with the gas taken out, so that energy counts from the settled film.", "At cell 3's lowest site, the film has settled 0.09 eV below its first form, even with the gas taken out, so that energy counts from the settled film."]}, "run_times": ["r²SCAN+rVV10 relaxation and vibrations of the free gas, in VASP (3 atoms): 608 s on 16 vCPUs (Intel Xeon).", "single points in r²SCAN+rVV10, then rev-vdW-DF2, then r²SCAN, then PBE0-D3(BJ), in VASP, 18 runs (3 to 111 atoms): 222 to 4,726 s each on 16 vCPUs (AMD EPYC, Intel Xeon).", "r²SCAN+rVV10 relaxation of the film alone, in VASP, 11 runs (108 atoms): 319 to 5,373 s each on 16 vCPUs (AMD EPYC, Intel Xeon).", "the search for sites and paths with the learned potential PET-MAD-S 1.6, 5 runs (111 atoms): 3,012 to 7,799 s each on 16 vCPUs (AMD EPYC).", "r²SCAN+rVV10 relaxation of the gas at a site, in VASP, 17 runs (111 atoms): 321 to 1,388 s each on 16 vCPUs (AMD EPYC, Intel Xeon).", "r²SCAN+rVV10 search for the saddle at a top, in VASP, 24 runs (111 atoms): 667 to 1,381 s each on 16 vCPUs (AMD EPYC, Intel Xeon).", "r²SCAN+rVV10 relaxations from both sides of the highest top, in VASP, 5 runs (111 atoms): 1,342 to 3,321 s each on 16 vCPUs (AMD EPYC).", "single points in r²SCAN+rVV10, in VASP, 10 runs (108 atoms): 367 to 690 s each on 16 vCPUs (AMD EPYC, Intel Xeon).", "r²SCAN+rVV10 vibrations of the gas in the held film, in VASP, 10 runs (111 atoms): 1,380 to 4,135 s each on 16 vCPUs (AMD EPYC, Intel Xeon)."]}